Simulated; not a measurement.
{"formula": "Ca2AlVO5", "space_group": "Cm", "property": "lattice thermal conductivity", "of": {"temperature_K": 300}, "method": {"name": "the phonons' Boltzmann equation with three-phonon, four-phonon and isotope scattering but none by spins, and wave-like tunnelling between branches, on forces from r²SCAN+U", "program": "The DFT code, phono3py 4.13 and FourPhonon 1.3, with our own scripts for the force constants", "known_error": "In our test of r²SCAN near 300 K on 44 crystals that are bonded in three dimensions, it lay typically 13% above single crystals' measured values and 50% above polycrystals', and one in ten was off by a factor of 2. None of those was a metal or a magnet, or held hydrogen."}, "notes": ["The crystal is taken as perfectly ordered, and any mixing of its elements on one kind of site, as in a solid solution, would usually lower the conductivity, and greatly if their masses differ widely.", "The conductivity is a mean over directions, for the perfect lattice as it is at 0 K, whether or not that survives to this temperature.", "The force constants were fitted to the forces in 70 randomly displaced supercells, with Born charges found by perturbation theory with PBEsol+U, on the crystal as relaxed in that, with a U of 2.4 eV on V.", "The forces are those of the antiferromagnetic state that was calculated, at 0 K. Heat that the spins carry is left out, and so is their scattering of phonons. That scattering would lower the lattice's part, above all where the spins are disordered. In our test at 300 K, MnF₂, MnO and MnTe, and NiO and Fe₂O₃ with a U, came out at 0.7 to 1.4 times their measured conductivities, but Cr₂O₃ at 3.4 times.", "The strongest bonds set the cubic forces' share, which says little of a loosely held atom.", "The carriers' medians are weighted by the heat that each mode carries, and that of the free path needn't be the product of the other two. These medians follow whichever modes still carry the heat, so more scattering can raise them.", "Branches are counted from the lowest at each wavevector.", "The phonons' mesh has 378 wavevectors, and a listed mode's share of the heat is that of all its equivalent wavevectors together. The modes nearest Γ also stand for the longer waves that the mesh misses, so their shares, and those of the lowest frequencies, depend on the mesh.", "Tunnelling between branches is in the conductivity, and is left out of the shares of the heat and of the medians.", "An element's sites are numbered in the order in which the structure lists them.", "The heat capacity and the diffusivity too are the vibrations' alone.", "Wavevectors q are in the reciprocal axes of the conventional cell. After ≡ comes the shortest equivalent one.", "The remaining notes are on the crystal's structure and ground state.", "In our tests on oxides, the gap in r²SCAN with a U missed measured ones by 0.5 eV on average, and was about as often too wide as too narrow.", "r²SCAN+U can choose the wrong magnetic order, or give one to a crystal that really has none.", "With a U, an order of the d orbitals can distort a crystal far more than it really does."], "structure": {"cell": {"a": 7.719, "b": 14.328, "c": 5.347, "beta": 133.24}, "sites": [["Ca", "4b", 0, 0.1401, 0], ["Ca", "4b", 0.0642, 0.3597, 0.0596], ["Al", "2a", 0.1082, 0, 0.5714], ["Al", "2a", 0.4564, 0, 0.418], ["V", "4b", 0.0321, 0.25, 0.5405], ["O", "2a", 0.1805, 0, 0.3136], ["O", "2a", 0.3828, 0, 0.0157], ["O", "4b", 0.1033, 0.3961, 0.6323], ["O", "4b", 0.2798, 0.2351, 0.536], ["O", "4b", 0.2844, 0.2343, 0.0403], ["O", "4b", 0.4603, 0.3959, 0.4878]], "relaxed_in": "r²SCAN+U (U = 1 eV on V)", "starting_structure": "a calculated one from the Materials Project"}, "values": {"conductivity_W_per_m_K": 3.9, "conductivity_by_axis_W_per_m_K": {"a": 4.3, "b": 3.2, "c": 4.4}, "principal_conductivities_W_per_m_K": [3.2, 4.2, 4.4], "isotopically_pure_conductivity_W_per_m_K": 3.9, "conductivity_in_100_nm_grains_W_per_m_K": 3.2, "conductivity_by_axis_within_one_100_nm_grain_W_per_m_K": {"a": 3.5, "b": 2.6, "c": 3.7}, "frequency_below_which_heat_is_carried_in_100_nm_grains_cm-1": {"50%": 110, "90%": 436}, "percent_of_heat_by_the_lowest_three_branches_in_100_nm_grains": 53, "lattice_thermal_diffusivity_mm2_per_s": 1.5, "isochoric_heat_capacity_MJ_per_m3_K": 2.62, "heat_carriers": {"median_free_path_nm": 14, "median_speed_km_per_s": 3.9, "median_lifetime_ps": 3.9, "percent_of_heat_capacity_that_carries_half_the_heat": 0.8}, "frequency_below_which_heat_is_carried_cm-1": {"50%": 79, "90%": 401}, "percent_of_heat_by_frequency_cm-1": {"0 to 100": 57, "100 to 200": 17, "200 to 300": 10, "300 to 400": 6, "400 to 500": 5, "500 to 600": 3, "over 600": 3}, "percent_of_heat_by_branch": {"1": 17, "2": 28, "3": 17, "4": 2, "5": 1, "6": 1, "7 to 54": 33}, "modes_that_carry_the_most_heat": [{"branch": 3, "at": "q = (1/7, 0, 0)", "equivalent_wavevectors": 2, "frequency_cm-1": 72, "speed_km_per_s": 8.0, "lifetime_ps": 8.5, "percent_of_heat": 3.4}, {"branch": 3, "at": "q = (0, 1/3, 0)", "equivalent_wavevectors": 2, "frequency_cm-1": 61, "speed_km_per_s": 7.6, "lifetime_ps": 9.5, "percent_of_heat": 3.2}, {"branch": 3, "at": "q = (1/7, 0, −1/9)", "equivalent_wavevectors": 2, "frequency_cm-1": 59, "speed_km_per_s": 7.9, "lifetime_ps": 8.9, "percent_of_heat": 2.8}, {"branch": 2, "at": "q = (1/7, 1/3, −1/9)", "equivalent_wavevectors": 4, "frequency_cm-1": 51, "speed_km_per_s": 4.6, "lifetime_ps": 13, "percent_of_heat": 2.6}, {"branch": 2, "at": "q = (1/7, 0, −1/9)", "equivalent_wavevectors": 2, "frequency_cm-1": 33, "speed_km_per_s": 4.6, "lifetime_ps": 24, "percent_of_heat": 2.5}, {"branch": 2, "at": "q = (0, 1/3, 0)", "equivalent_wavevectors": 2, "frequency_cm-1": 36, "speed_km_per_s": 4.5, "lifetime_ps": 21, "percent_of_heat": 2.5}, {"branch": 1, "at": "q = (1/7, 1/3, −1/9)", "equivalent_wavevectors": 4, "frequency_cm-1": 48, "speed_km_per_s": 4.4, "lifetime_ps": 13, "percent_of_heat": 2.4}, {"branch": 2, "at": "q = (1/7, 1/3, 0)", "equivalent_wavevectors": 4, "frequency_cm-1": 50, "speed_km_per_s": 4.0, "lifetime_ps": 14, "percent_of_heat": 2.3}], "heat_capacity_weighted_anharmonic_linewidth_percent_of_frequency": 2.4, "cubic_forces_at_classical_thermal_displacements_percent_of_harmonic": 15, "four_phonon_percent_of_heat_carrying_phonons_scattering": 11, "tunnelling_percent_of_conductivity": 18}, "ground_state": {"method": "r²SCAN+U", "program": "dft", "energy_above_hull_meV_per_atom": 0, "magnetic_order": "antiferromagnetic"}, "notes_on_the_results": {"notes": ["The direction of the lowest principal value lies along b.", "The conductivity would be 12% higher without four-phonon scattering, and unchanged in the relaxation-time approximation.", "Our own correction for the longest sound waves, which phono3py's mesh samples poorly, gives 13% of the conductivity.", "The grains' walls are taken to scatter every phonon. The conductivity in grains includes 0.73 W/(m K) of tunnelling, which was calculated again with the walls' scattering added to the modes' widths. The values by axis within one grain include tunnelling.", "Tunnelling isn't calculated again for the mean values without four-phonon scattering and with one isotope of each element, but is held at 0.72 W/(m K).", "By the fitted force constants, the lowest optical mode at Γ is 81 cm⁻¹, with 62% of its kinetic energy on O (27% on O5 and 26% on O4) and 38% on Ca (23% on Ca1 and 15% on Ca2); and the lowest mode of the waves that double the cell, at the zone-boundary point q = (1, 0, 0) ≡ (0, 1, 0), is 78 cm⁻¹, moving the atoms mostly along c, with 58% of its kinetic energy on Ca (33% on Ca1 and 25% on Ca2), 23% on V and 18% on O. A mode can be low because its atoms are heavy, so these shares needn't show which atom is held most loosely.", "A separate calculation of its harmonic spectrum, by frozen waves, found no imaginary mode at its own wavevectors.", "The remaining notes are on the crystal's structure and ground state.", "The crystal's relaxation began in space group Ima2 with 18 atoms in the primitive cell, and didn't keep that symmetry."]}, "run_times": {"this_property": ["Drawing of randomly displaced supercells: 5 s on 4 vCPUs (AMD EPYC).", "r²SCAN+U single point, 74 runs (spin-polarised): from 46 s (108 atoms, 4 k-points) to 7.3 min (180 atoms, 12 k-points) on 16 vCPUs (AMD EPYC), summing to 3.1 h.", "PBEsol+U single point, 2 runs (36 atoms, 3×3×3 k-mesh, spin-polarised): 36 to 37 s each on 4 vCPUs (AMD EPYC).", "PBEsol+U single point (36 atoms, 90 k-points, spin-polarised): 43 s on 16 vCPUs (AMD EPYC).", "PBEsol+U search for the lowest filling of the orbitals (36 atoms, 6 k-points, spin-polarised, light settings): 95 s on 4 vCPUs (AMD EPYC).", "PBEsol+U relaxation (36 atoms, 3×3×3 k-mesh, spin-polarised, 5 steps): 23 s on 16 vCPUs (AMD EPYC).", "PBEsol+U single point with band energies, 3 runs (36 atoms, 90 k-points, spin-polarised): from 58 s (bands at 30 k-points) to 75 s (bands at 46 k-points) on 16 vCPUs (AMD EPYC), summing to 3.3 min.", "PBEsol+U DFPT permittivity and Born charges with their ground state (36 atoms, 60 k-points, further k-points of its own for the field's response, spin-polarised): 7.0 min on 16 vCPUs (AMD EPYC).", "phono3py and FourPhonon, phonon Boltzmann transport with three-phonon scattering and randomly sampled four-phonon processes, after a fit of force constants to given forces (18 atoms, 378 three-phonon q-points): 16 min on 16 vCPUs (AMD EPYC).", "Together these used 57 vCPU-hours."]}}